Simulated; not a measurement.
{"formula": "RbCdPdF6", "space_group": "Imma", "property": "orbital make-up of the electronic states", "method": {"name": "r²SCAN, with Löwdin's projections of the states", "program": "our DFT code", "known_error": "In our tests on 61 crystals, our DFT code and VASP agreed within 0.05 eV on a centre and 1 point on a share nine times in ten, but another choice of orbitals often changes a share by 10 to 60% of itself, and typically moves a centre by 0.1 eV, or by 0.3 for an early metal's d and 0.7 for a metal's p."}, "notes": ["Our DFT code projects the states on free atoms' orbitals, made orthogonal by Löwdin's method, and our own script averages over energy, so counts and shares are approximate.", "A shell's centre is the mean energy of the middle 80% of its filled states, over all its element's atoms, and its marks are the means around their 10% and 90% points. Its count includes its share of the bonds, so a formally empty shell has one too.", "What a shell has below the lowest energy that is counted, as in the 2s bands of N, O and F, is left out, so its count can be short.", "In our tests against measurement (in arXiv:1505.05245 and arXiv:2007.11150), r²SCAN put the d states of Zn and Cd 1.6 to 3.2 eV too high.", "Energies are from the valence-band top, and states are counted down to −12 eV, or −17 for Rb 4p and Cd 4d. A shell may have gaps between its marks, so its centre is a mean and needn't be a level. Weight in a distant band can pull a mark far out, and the centre too.", "The shares of the highest filled and the lowest empty state are means over any states that are degenerate with them. Those within 0.3 eV can differ, since a flatter band nearby can outweigh that state.", "The rest of the states lies in shells that aren't named, such as most elements' outer s, or in no orbital, as between the atoms. Most metals' empty p shells aren't projected on, so their neighbours' counts and shares take in part of that weight.", "These states are calculated without spin–orbit coupling, which would split Rb 4p.", "The remaining notes are on the crystal's structure and ground state.", "r²SCAN can choose the wrong magnetic order, or give one to a crystal that really has none."], "caution": "The crystal's structure or ground state is in some doubt; see the notes after the results.", "values": {"filled_shells": {"Rb 4p": {"electrons_per_atom": 6.0, "centre_eV": -8.69, "lower_mark_eV": -8.8, "upper_mark_eV": -8.4}, "Cd 4d": {"electrons_per_atom": 10.0, "centre_eV": -6.77, "lower_mark_eV": -7.3, "upper_mark_eV": -4.8}, "Pd 4d": {"electrons_per_atom": 7.9, "centre_eV": -3.0, "lower_mark_eV": -6.1, "upper_mark_eV": -0.7}, "F 2p": {"electrons_per_atom": 5.7, "centre_eV": -3.74, "lower_mark_eV": -6.0, "upper_mark_eV": -2.0}}, "shares_within_0.3_eV_of_the_valence_band_top_percent": {"Pd 4d": 54, "F 2p": 40, "the rest": 5}, "shares_within_0.3_eV_of_the_conduction_band_bottom_percent": {"Pd 4d": 60, "F 2p": 35, "the rest": 5}, "shares_of_the_highest_filled_state_percent": {"Pd 4d": 51, "F 2p": 44, "the rest": 5}, "shares_of_the_lowest_empty_state_percent": {"Pd 4d": 56, "F 2p": 39, "the rest": 5}}, "structure": {"cell": {"a": 7.278, "b": 7.762, "c": 10.21}, "sites": [["Rb", "4e", 0, 0.25, 0.6518], ["Cd", "4c", 0.25, 0.25, 0.25], ["Pd", "4a", 0, 0, 0], ["F", "4e", 0, 0.25, 0.0879], ["F", "4e", 0, 0.25, 0.3636], ["F", "16j", 0.1896, 0.0269, 0.8661]], "relaxed_in": "r²SCAN", "starting_structure": "a calculated one from the Alexandria database"}, "ground_state": {"method": "r²SCAN", "program": "our DFT code", "energy_above_hull_meV_per_atom": 48, "magnetic_order": "antiferromagnetic"}, "notes_on_the_results": {"notes": ["The highest energy at which Rb 4p holds most of the states is −8.54 eV, and the next band begins 0.95 eV above that.", "The remaining notes are on the crystal's structure and ground state.", "Without a U, the gap in r²SCAN of a compound with moments on an open d shell can be several times too narrow."]}, "run_times": {"this_property": ["Our DFT code, r²SCAN single point with density of states (36 atoms, 48 k-points, 336-point k-mesh for the density of states, spin-polarised): 3.8 min on 16 vCPUs (Intel Xeon)."]}}